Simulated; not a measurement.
{"material": "amorphous SiO₂/largely crystalline HfO₂ with an oxide layer of 75% Al and 25% Pb", "family": "dipole layers between amorphous silica and largely crystalline hafnia", "design": {"dopant": "Pb", "codopant": "Al", "share": 75}, "added_cations_1e14_per_cm2": {"Al": 5.44, "Pb": 1.81}, "method": "Learned potentials made this structure. NEP89 quenched the two films, and PET-MAD relaxed them, and then, with every mass set to 25 u, melted the middle of the stack at 5000 K, held it at 3200 K for 4.5 ps, cooled it to 1400 K in 9 ps and then to 100 K, and relaxed it. r²SCAN at 500 eV (PAW, Γ point, dipole correction) then relaxed it for up to 12 steps, towards 0.12 eV/Å. Atoms tagged 0 stayed where the potentials put them, and those tagged 2 moved as one body. The undoped stacks' and crystalline oxides' values were calculated beforehand in the DFT code, with the same PAW files. A threshold shift is the vacuum step of a blank, which is the same stack with a layer of HfO₂, less this stack's.", "check_against_measurements": "This method missed its check: for six elements, differences between mean shifts were 0.32 V off, where 0.25 was allowed and predicting no change gives 0.44. That supports a large change's direction, and not its size. The other quantities are unchecked. Measured with Al alone, in other stacks: +40 mV for each 10¹⁴/cm² (Suarez-Segovia et al., IEEE Electron Device Letters), and +0.12 V for 0.56 nm of its oxide (Zheng et al., IEEE Transactions on Electron Devices, 2022). No measured shift was compared for Pb.", "limits": "There is no silicon channel, gate metal or fixed charge, and the layer was put at the interface by hand. The potentials have no explicit long-range electrostatics. PET-MAD's energies favour large dipoles more than r²SCAN's do, so it probably exaggerates differences between layers. The slab's free faces can set its gap. The melt's height is fixed by an assumed volume for each oxide, which the added thickness mostly repeats.", "note": "This is one small glass. Its step scatters from glass to glass by 0.6 to 1.2 V, depending on the layer, so only the mean of many is a prediction. A state's shares are as the DFT code divides it among the atoms, and another division would give other shares.", "zero_of_the_shifts": "The blank only adds HfO₂ to HfO₂, which should shift nothing, yet its vacuum step lies 0.26 ± 0.05 V from that of the stack with no layer, for an unknown cause. So the zero of these shifts is unsure by about that much, and those from the blank were mostly more negative than the measured ones. This layer's mean shift is negative from the blank and positive from the stack with no layer, so the calculation doesn't show which way it moves a threshold.", "threshold_shift_of_all_cells_V": {"mean": -0.208, "standard_error": 0.081, "cells": 128, "mean_from_the_stack_with_no_layer": 0.057}, "r2SCAN": {"vacuum_step_hafnia_less_silica_eV": -1.448, "slab_gap_eV": 3.933, "highest_filled_state_shares": {"O": 0.95, "Si": 0.0, "Hf": 0.02, "Al": 0.03, "Pb": 0.0}, "lowest_empty_state_shares": {"O": 0.41, "Si": 0.03, "Hf": 0.03, "Al": 0.02, "Pb": 0.51}, "threshold_shift_V": 0.394, "largest_force_left_eV_per_angstrom": 0.102, "dopants": {"Al": {"effective_coordination_number": 4.06, "oxygen_bond_angstrom": 1.797, "share_of_its_oxygens_on_Si": 0.33, "share_of_its_oxygens_on_Hf": 0.57}, "Pb": {"effective_coordination_number": 3.63, "oxygen_bond_angstrom": 2.396, "share_of_its_oxygens_on_Si": 0.78, "share_of_its_oxygens_on_Hf": 0.22}}, "Si_O_Si_bridges": 41, "oxygens_on_one_Si": 14, "O_O_bonds": 0}, "structure_from_the_learned_potentials": {"cell_angstrom": [10.5, 10.5, 29.0], "elements": "O Si O O O Si Si Si Si O O Si O O Si O O Si O O O Si O O O O O Si Si Si O O O O O Si O Si O Si O O O Si Si O O O Si Si O O Si O Si O O O O O O Si O O Si O O O O O O Si Hf O O Hf O Hf O Hf O O Hf O Hf O O O O O Hf Hf Hf O O Hf O O O Hf O Hf O Hf O O O O Hf Hf Hf Hf O Hf O O O Hf O O O O O Hf O Hf O O O O Hf O O O O Hf O O O O O Hf O O O Al Pb Al Al O Al O Al Al O O O O O O O Pb O", "tags": "0001011010000111101011011110001101000101110000011001111010000110010101112222112111222211111122212211222211112211122221122121221111122111212222111111111111111111111", "positions_angstrom": [[9.705, 2.914, 5.407], [5.353, 4.503, 6.818], [2.316, 9.972, 5.932], [8.082, 4.073, 11.584], [0.91, 6.389, 7.748], [10.428, 5.597, 14.921], [8.068, 9.315, 16.333], [0.956, 6.766, 6.149], [2.224, 8.574, 11.088], [6.154, 0.969, 8.014], [7.594, 1.298, 5.846], [10.492, 2.656, 8.558], [0.578, 3.699, 7.462], [7.85, 8.391, 10.65], [4.833, 9.988, 11.778], [1.959, 7.162, 10.298], [2.222, 9.911, 10.159], [9.18, 1.547, 6.184], [5.29, 10.171, 10.23], [6.654, 5.392, 6.439], [9.878, 5.084, 13.459], [0.87, 1.984, 13.139], [1.204, 1.643, 8.936], [0.6, 0.398, 12.951], [8.905, 9.426, 12.684], [4.45, 0.936, 12.368], [0.566, 6.825, 17.574], [7.882, 5.614, 7.444], [3.874, 9.891, 6.469], [2.011, 6.292, 8.934], [1.032, 2.209, 14.718], [6.285, 6.415, 10.175], [5.508, 2.968, 6.301], [0.921, 8.589, 12.048], [10.183, 0.298, 5.834], [0.75, 9.684, 6.398], [4.953, 0.424, 5.766], [7.708, 7.043, 9.76], [9.308, 1.839, 7.783], [4.029, 3.767, 9.454], [10.239, 10.389, 10.472], [4.184, 2.096, 9.288], [0.666, 5.363, 5.326], [6.073, 1.426, 6.448], [3.725, 6.947, 6.631], [9.153, 5.271, 6.6], [5.13, 4.514, 8.439], [2.596, 4.7, 9.307], [8.989, 3.834, 12.967], [10.303, 4.247, 6.141], [4.221, 5.457, 6.174], [9.862, 3.493, 9.788], [0.959, 0.072, 9.377], [7.178, 7.241, 13.115], [8.617, 4.497, 10.061], [3.804, 10.355, 8.033], [9.964, 2.614, 12.596], [2.442, 7.147, 5.695], [4.506, 8.368, 6.394], [0.769, 9.697, 8.031], [0.193, 8.203, 5.932], [7.561, 8.582, 12.253], [2.584, 6.56, 19.318], [7.91, 7.113, 8.095], [4.909, 0.551, 8.983], [3.7, 8.752, 11.829], [7.689, 4.542, 8.666], [6.23, 9.531, 12.485], [3.37, 6.848, 8.227], [7.832, 7.89, 15.715], [8.976, 6.075, 10.229], [10.353, 9.826, 12.028], [0.953, 6.596, 23.236], [0.944, 2.594, 21.668], [0.952, 5.119, 21.852], [4.451, 1.342, 23.248], [0.91, 1.484, 17.518], [0.9, 8.398, 16.129], [2.702, 5.446, 23.668], [0.99, 2.673, 19.495], [4.701, 3.295, 13.808], [6.142, 2.735, 16.087], [6.2, 4.005, 22.142], [6.202, 0.194, 23.674], [0.949, 1.339, 23.248], [7.948, 10.373, 21.854], [2.849, 3.638, 20.009], [4.344, 6.99, 17.631], [2.786, 9.079, 19.931], [1.14, 4.102, 17.938], [9.838, 10.496, 18.324], [2.548, 5.792, 17.341], [7.951, 6.595, 23.239], [4.447, 7.843, 21.66], [0.951, 10.374, 21.846], [9.543, 5.341, 18.203], [2.699, 2.636, 23.622], [7.946, 2.596, 21.662], [4.538, 9.552, 17.717], [2.73, 0.241, 18.037], [6.203, 7.885, 23.616], [7.95, 1.344, 23.246], [4.452, 10.37, 21.859], [2.701, 4.004, 22.146], [9.656, 3.999, 19.892], [2.146, 2.545, 12.359], [0.981, 9.319, 18.123], [3.616, 4.267, 16.45], [6.2, 9.257, 22.144], [9.7, 9.26, 22.132], [5.64, 1.006, 17.28], [1.889, 2.895, 16.294], [4.523, 1.382, 18.915], [4.451, 6.59, 23.243], [2.694, 7.888, 23.613], [9.693, 2.64, 23.624], [7.946, 7.845, 21.653], [0.998, 7.762, 19.542], [8.142, 9.247, 18.002], [9.702, 5.45, 23.666], [4.45, 5.119, 21.853], [3.484, 1.579, 16.644], [9.701, 7.891, 23.603], [4.358, 7.999, 19.356], [4.447, 2.592, 21.663], [2.699, 9.256, 22.138], [6.34, 5.281, 15.372], [2.037, 1.059, 19.696], [2.551, 7.162, 15.938], [7.822, 6.339, 18.352], [8.067, 7.855, 19.528], [9.702, 0.196, 23.664], [6.201, 5.444, 23.667], [9.72, 9.207, 19.974], [6.193, 8.587, 19.975], [7.916, 2.772, 19.427], [2.696, 0.194, 23.667], [9.216, 5.226, 16.005], [7.95, 5.123, 21.851], [0.953, 7.845, 21.65], [6.198, 2.636, 23.617], [9.699, 4.007, 22.147], [6.067, 3.552, 19.978], [9.835, 6.655, 19.801], [7.212, 1.246, 18.419], [7.718, 4.154, 15.93], [5.206, 6.009, 11.95], [3.868, 2.653, 12.369], [5.014, 4.0, 15.399], [2.545, 9.559, 16.135], [6.556, 7.076, 14.872], [1.249, 4.834, 15.5], [4.415, 2.79, 19.908], [3.967, 8.298, 16.272], [8.205, 3.746, 17.66], [6.941, 10.452, 15.968], [4.396, 3.847, 11.072], [0.107, 7.192, 14.787], [5.1, 7.963, 15.029], [9.642, 1.534, 19.525], [9.657, 9.814, 16.208], [6.601, 1.522, 13.996], [8.036, 3.41, 14.244]]}, "structure_after_r2SCAN": {"cell_angstrom": [10.5, 10.5, 29.0], "elements": "O Si O O O Si Si Si Si O O Si O O Si O O Si O O O Si O O O O O Si Si Si O O O O O Si O Si O Si O O O Si Si O O O Si Si O O Si O Si O O O O O O Si O O Si O O O O O O Si Hf O O Hf O Hf O Hf O O Hf O Hf O O O O O Hf Hf Hf O O Hf O O O Hf O Hf O Hf O O O O Hf Hf Hf Hf O Hf O O O Hf O O O O O Hf O Hf O O O O Hf O O O O Hf O O O O O Hf O O O Al Pb Al Al O Al O Al Al O O O O O O O Pb O", "tags": "0001011010000111101011011110001101000101110000011001111010000110010101112222112111222211111122212211222211112211122221122121221111122111212222111111111111111111111", "positions_angstrom": [[9.705, 2.914, 5.407], [5.353, 4.503, 6.818], [2.316, 9.972, 5.932], [8.066, 4.131, 11.524], [0.91, 6.389, 7.748], [10.47, 5.948, 14.61], [8.128, 9.65, 15.931], [0.956, 6.766, 6.149], [2.277, 8.61, 11.066], [6.154, 0.969, 8.014], [7.594, 1.298, 5.846], [10.492, 2.656, 8.558], [0.578, 3.699, 7.462], [7.863, 8.48, 10.545], [4.867, 10.053, 11.788], [1.986, 7.192, 10.291], [2.264, 9.932, 10.124], [9.18, 1.547, 6.184], [5.296, 10.19, 10.23], [6.654, 5.392, 6.439], [9.933, 5.325, 13.184], [0.887, 2.088, 13.005], [1.204, 1.643, 8.936], [0.556, 0.496, 12.949], [8.941, 9.466, 12.617], [4.476, 1.008, 12.362], [0.588, 7.301, 17.258], [7.882, 5.614, 7.444], [3.874, 9.891, 6.469], [2.011, 6.292, 8.934], [1.1, 2.45, 14.544], [6.292, 6.465, 10.145], [5.508, 2.968, 6.301], [0.995, 8.686, 12.044], [10.183, 0.298, 5.834], [0.75, 9.684, 6.398], [4.953, 0.424, 5.766], [7.715, 7.084, 9.739], [9.308, 1.839, 7.783], [4.018, 3.765, 9.427], [10.272, 10.425, 10.452], [4.172, 2.095, 9.27], [0.666, 5.363, 5.326], [6.073, 1.426, 6.448], [3.725, 6.947, 6.631], [9.153, 5.271, 6.6], [5.13, 4.514, 8.439], [2.585, 4.703, 9.291], [9.067, 4.011, 12.843], [10.303, 4.247, 6.141], [4.221, 5.457, 6.174], [9.874, 3.526, 9.766], [0.986, 0.079, 9.361], [7.157, 7.312, 12.925], [8.63, 4.537, 10.026], [3.804, 10.355, 8.033], [10.006, 2.762, 12.474], [2.442, 7.147, 5.695], [4.506, 8.368, 6.394], [0.769, 9.697, 8.031], [0.193, 8.203, 5.932], [7.589, 8.675, 12.142], [2.595, 7.128, 19.01], [7.91, 7.113, 8.095], [4.909, 0.551, 8.983], [3.75, 8.801, 11.814], [7.689, 4.542, 8.666], [6.316, 9.678, 12.434], [3.37, 6.848, 8.227], [7.856, 8.212, 15.364], [8.988, 6.115, 10.197], [10.389, 9.884, 12.003], [1.011, 7.182, 22.866], [1.003, 3.18, 21.298], [1.011, 5.705, 21.482], [4.509, 1.928, 22.878], [0.878, 1.969, 17.261], [0.913, 8.822, 15.777], [2.761, 6.032, 23.298], [1.088, 3.152, 19.165], [4.658, 3.486, 13.691], [6.198, 3.04, 15.893], [6.258, 4.591, 21.772], [6.261, 0.78, 23.305], [1.007, 1.925, 22.878], [8.007, 10.959, 21.484], [2.955, 4.239, 19.618], [4.398, 7.439, 17.344], [2.818, 9.643, 19.529], [1.166, 4.595, 17.642], [9.706, 11.076, 17.976], [2.592, 6.232, 17.102], [8.009, 7.181, 22.869], [4.506, 8.429, 21.291], [1.009, 10.96, 21.477], [9.575, 5.83, 17.898], [2.758, 3.222, 23.252], [8.004, 3.182, 21.292], [4.575, 10.019, 17.396], [2.708, 0.631, 17.687], [6.262, 8.471, 23.246], [8.008, 1.93, 22.876], [4.51, 10.956, 21.489], [2.759, 4.59, 21.776], [9.669, 4.505, 19.563], [2.16, 2.538, 12.154], [0.928, 9.851, 17.739], [3.662, 4.686, 16.238], [6.259, 9.843, 21.774], [9.758, 9.846, 21.762], [5.797, 1.36, 17.049], [1.928, 3.33, 16.03], [4.924, 1.939, 18.664], [4.51, 7.176, 22.873], [2.753, 8.474, 23.243], [9.751, 3.226, 23.254], [8.005, 8.431, 21.284], [0.996, 8.323, 19.172], [8.189, 9.587, 17.588], [9.76, 6.036, 23.296], [4.508, 5.705, 21.483], [3.505, 2.016, 16.431], [9.759, 8.477, 23.233], [4.396, 8.512, 19.023], [4.506, 3.178, 21.293], [2.758, 9.842, 21.768], [6.357, 5.556, 15.143], [2.341, 1.69, 19.315], [2.571, 7.545, 15.66], [7.835, 6.773, 18.056], [8.089, 8.33, 19.177], [9.76, 0.782, 23.294], [6.259, 6.03, 23.297], [9.71, 9.756, 19.605], [6.237, 9.132, 19.604], [8.015, 3.219, 19.125], [2.754, 0.78, 23.297], [9.262, 5.635, 15.71], [8.008, 5.709, 21.481], [1.011, 8.431, 21.28], [6.256, 3.222, 23.247], [9.757, 4.593, 21.777], [6.182, 4.125, 19.632], [9.872, 7.179, 19.474], [7.627, 1.582, 17.99], [7.786, 4.522, 15.69], [5.146, 6.074, 11.876], [3.868, 2.717, 12.299], [5.043, 4.258, 15.23], [2.595, 9.944, 15.791], [6.546, 7.333, 14.655], [1.293, 5.178, 15.156], [4.518, 3.369, 19.536], [3.984, 8.678, 15.949], [8.269, 4.184, 17.383], [6.989, 10.789, 15.596], [4.418, 3.88, 11.019], [0.15, 7.538, 14.476], [5.118, 8.266, 14.736], [9.778, 2.014, 19.317], [9.676, 10.202, 15.778], [6.704, 1.772, 13.728], [8.165, 3.643, 14.153]]}, "run_times": ["melt and quench of 2 cells with the learned potential PET-MAD, 64 runs (163 atoms): 2,264 to 5,360 s each on 4 vCPUs (AMD EPYC, Intel Xeon).", "r²SCAN relaxation, 128 runs (163 atoms): 98 to 851 s each on 16 vCPUs (AMD EPYC, Intel Xeon).", "HSE06 single point, 4 runs (163 atoms): 408 to 839 s each on 16 vCPUs (AMD EPYC, Intel Xeon)."]}